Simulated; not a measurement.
{"formula": "RhIrPd", "space_group": "Pmmn", "property": "orbital make-up of the electronic states", "method": {"name": "r²SCAN, with Löwdin's projections of the states", "program": "our DFT code", "known_error": "In our tests on 61 crystals, our DFT code and VASP agreed within 0.05 eV on a centre and 1 point on a share nine times in ten, but another choice of orbitals often changes a share by 10 to 60% of itself, and typically moves a centre by 0.1 eV, or by 0.3 for an early metal's d and 0.7 for a metal's p."}, "notes": ["Our DFT code projects the states on free atoms' orbitals, made orthogonal by Löwdin's method, and our own script averages over energy, so counts and shares are approximate.", "A shell's centre is the mean energy of the middle 80% of its filled states, over all its element's atoms, and its marks are the means around their 10% and 90% points. Its count includes its share of the bonds, so a formally empty shell has one too.", "Energies are from the Fermi level, and states are counted down to −12 eV. A shell may have gaps between its marks, so its centre is a mean and needn't be a level. Weight in a distant band can pull a mark far out, and the centre too.", "Densities of states are of both spins, and are converged to about 5%, except beside narrow peaks and in dips. Those at the Fermi level are averaged over about 0.1 eV, so beside a steep edge they take in its tail.", "The rest of the states lies in shells that aren't named, such as most elements' outer s, or in no orbital, as between the atoms. Most metals' empty p shells aren't projected on, so their neighbours' counts and shares take in part of that weight.", "These states are calculated without spin–orbit coupling, which would split Ir 5d."], "values": {"filled_shells": {"Rh 4d": {"electrons_per_atom": 8.2, "centre_eV": -2.91, "lower_mark_eV": -5.6, "upper_mark_eV": -0.5}, "Ir 5d": {"electrons_per_atom": 7.8, "centre_eV": -3.84, "lower_mark_eV": -6.5, "upper_mark_eV": -0.9}, "Pd 4d": {"electrons_per_atom": 9.2, "centre_eV": -3.06, "lower_mark_eV": -5.2, "upper_mark_eV": -0.8}}, "states_at_the_fermi_level_per_eV_per_atom": 1.42, "mean_states_per_eV_per_atom_in_ranges_from_the_fermi_level": {"−1.5 to 0 eV": 1.24, "−0.3 to 0 eV": 1.36, "0 to 0.3 eV": 1.27, "0 to 1.5 eV": 0.88}, "shares_at_the_fermi_level_percent": {"Rh 4d": 42, "Ir 5d": 27, "Pd 4d": 26, "the rest": 5}, "states_at_the_fermi_level_per_eV_per_atom_of_its_element": {"Rh 4d": 1.8, "Ir 5d": 1.15, "Pd 4d": 1.09}}, "structure": {"origin_choice": 2, "cell": {"a": 2.718, "b": 3.84, "c": 8.191}, "sites": [["Rh", "2a", 0.25, 0.25, 0.2433], ["Ir", "2a", 0.25, 0.25, 0.9198], ["Pd", "2a", 0.25, 0.25, 0.5857]], "relaxed_in": "r²SCAN", "starting_structure": "a calculated one from the Alexandria database"}, "ground_state": {"method": "r²SCAN", "program": "our DFT code", "energy_above_hull_meV_per_atom": 52, "magnetic_order": "none"}, "notes_on_the_results": {"notes": ["Within 1.5 eV of the Fermi level the density of states, per eV and atom and averaged over about 0.1 eV, is highest (1.42) at the Fermi level. Within 1.5 eV of the Fermi level it is lowest (0.26) at the upper end of that range."]}, "run_times": {"this_property": ["Our DFT code, r²SCAN single point with density of states (6 atoms, 585 k-points, 3,264-point k-mesh for the density of states): 30 s on 16 vCPUs (Intel Xeon)."]}}